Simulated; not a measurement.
{"title": "Selective deposition: binding and first reactions of MoOCl₄ [tetrachlorooxomolybdenum] on chlorinated monoclinic HfO₂(-111), with 2.3 terminal Cl and 6.9 bridging Cl per nm²", "notation": "A star marks what is bound to the surface.", "series": [{"series": "Selective deposition: MoOCl₄ [tetrachlorooxomolybdenum] on each surface", "what_changes": "the surface"}, {"series": "Selective deposition: each precursor on chlorinated monoclinic HfO₂(-111), with 2.3 terminal Cl and 6.9 bridging Cl per nm²", "what_changes": "the precursor"}], "method": {"slab": "The slab was cut from the bulk crystal, with 3 trilayers, of which the lowest is held. Some of the top layer's O were each exchanged for two Cl, at places that were sought with the learned potential PET-MAD and ranked in r²SCAN+rVV10. Its back has the same ending, which is held too. For this record DFT relaxed all but the 42 held atoms of the slab's 120 (Hf₃₆O₆₀Cl₂₄), in a periodic cell of 11.87 by 12.09 Å at 114° (1.31 nm²) that is 30 Å high.", "dft": "Plane-wave PAW DFT, with a cutoff of 540 eV (around which the plane waves fade out), the Γ point alone, Gaussian smearing of 0.01 eV and a dipole correction. Each gas is one molecule in a box, at the same cutoff. Structures were converged on r²SCAN+rVV10's own forces, to 0.03 eV/Å unless a doubt says otherwise, by our optimiser, in which a learned potential only chooses the next point. Each energy is then a single point with a search for lower electronic states, magnetic ones included. The values in HSE06-D3(BJ), optB88-vdW, rev-vdW-DF2 and ωB97M-V are such single points on r²SCAN+rVV10's structures, and not those methods' own minima or saddles.", "search_for_poses": "Poses of the whole molecule were proposed by the learned potential PET-MAD-S 1.6.0 and another learned potential, from 208 starts and by brief heating. DFT relaxed 7 of the lowest. The bound state is the lowest that stayed whole, of those and of the reactions' own starts, and a lower one may exist.", "search_for_reactions": "The sorts of reaction were chosen by rule, from the molecule's groups and the face's sites. Each was searched with the potential PET-MAD (PET-MAD-S 1.6, learned from r²SCAN without spin), with D3(BJ) added, from many docked starts at a few sites of each kind and from the lowest poses, by climbing from half-made bonds and by driving them. A second search with a learned potential proposed further paths. DFT followed the likeliest paths of the likeliest sorts, going by their tops and by how firmly their products are held. A product is its own path's, and a lower one may lie at another site. A saddle has a negative curvature in DFT, and was followed down on both sides. No barrier was searched for between the gas, the bound state and a path's own start. A lower path, or another reaction altogether, may exist.", "warnings": "The optimiser's points go through the program's interface for dynamics, which can warn of a trajectory's energy whenever the search jumps to an unrelated structure. A real change of electronic state at a given structure shows against its single point, and is then listed as a doubt.", "states": "All of these are r²SCAN+rVV10's, unless a key names another method. An atom's number is its place in the cell, and a bonded neighbour is any atom within about 1.3 times the sum of the covalent radii, which at a saddle can be a mere contact. Energies count from the surface before the step, with any arriving gas far away. An imaginary wavenumber is from DFT's curvature along a direction that the optimiser's model gave, so its size is a lower limit. A slab's gap and edges are those of the whole thin slab at its k-points, surface states and underside included, so they aren't the material's own. Where a molecule has no bound empty level, its LUMO is a state of its box. The dipole is the whole cell's, and is positive where its positive end is on top. Lists of vibrations hold the other atoms still, and so can give a smaller imaginary one. Positions are those of the molecule and the atoms that hold it, with the vacuum along +z."}, "known_errors": ["This method's transition states missed our check against measurements: r²SCAN+rVV10 put 18 of 19, mostly of small molecules on silicon and metals, lower against the gas than experiments do, and was off by 0.38 eV on average (76% of their mean size, or 3.7 decades in a rate at 250 °C), and rev-vdW-DF2 by 0.30 eV (59%). A second check judged r²SCAN+rVV10's mean errors by pass marks that we fixed beforehand. Its measurements are mostly of small molecules, and its desorptions mostly of weakly bound ones, near 200 K. The 55 free-energy barriers to desorption from metals were 22% off, mostly too high, which passes, but is no better than guessing one value for all (rev-vdW-DF2 was 30% off, mostly too low, and misses). Without Au and Ag r²SCAN+rVV10's error is 32%, which would miss. The 31 on bare oxides and graphite were 18% off, which passes (rev-vdW-DF2 was 29% off, and misses). The 20 prefactors of desorption were 1.5 decades off, mostly too high, which only just passes, but is no better than guessing one value for all. The 16 free-energy barriers to a first reaction on metals were 26% off, mostly too low, which misses (rev-vdW-DF2 was 26% off, mostly too low, and misses). The 14 free-energy barriers to a layer's decomposition on metals were 51% off, mostly too high, which misses, and is no better than guessing one value for all (rev-vdW-DF2 was 50% off, and misses). The worst was four times too high, in a perfect layer that left its fragments no free site, and 3 more layers gave no value. The 10 chances that a precursor reacts at a collision were 4.2 decades off, too high in 8, which misses, and is no better than guessing one value for all (rev-vdW-DF2 was 4.0 decades off, too high in 8, and misses). About half of those references are our estimates from the dose that saturates a face, whereas the calculation is for its best site. The 12 chances that H₂ or CH₄ reacts at a collision with a metal were 1.6 decades off, too high in 12, which passes (rev-vdW-DF2 was 1.0 decades off, too high in 10, and passes). The 43 full layers' densities were 27% off, which misses. On metals the outcome was right for 42 of 43 molecules that react on heating, and 18 of 27 that leave whole, which misses. Another 5 of its slowest cases hadn't ended. No rate was checked for a precursor of Mo, Ru or Hf, on a native oxide, or for any precursor on a layer.", "In r²SCAN+rVV10, 39 bound states moved by 0.02 eV on average (1% of the binding), and by 0.2 eV at most. The tops of 34 fastest reactions moved by 0.11 eV (11% of the barrier): four were lower by 0.1 to 0.5 eV, and three were higher, the worst by 0.8 and 1.2 eV. Once a slower reaction's top fell by 0.5 eV, which made it the fastest. Both searches share their potentials and their rules for sites, so they can miss the same path.", "Outside the rates, energies are electronic ones, extrapolated to no smearing, with no zero-point, thermal or entropy terms and no spin–orbit coupling. They hold for this slab and coverage, and the slab's size wasn't varied for this case.", "The face is one ideal slab, without steps, defects or impurities other than any that its description names, and it carries one such molecule in each cell.", "These are calculated steps on ideal slabs, and no forecast of whether or where a film grows, even where the methods agree. A rule that we built on such steps called 22 of 50 published cases of selective deposition rightly (44%), where always saying “no selectivity” gets 25."], "doubts": ["Its Cl are crowded, as close as about 3 Å, so taking one off also releases strain."], "binding": {"value": {"quantity": "adsorption energy, which is negative where it binds. With its sign turned it's the barrier to desorption, if none lies in the way of adsorption", "eV": {"r²SCAN+rVV10": -0.62, "HSE06-D3(BJ)": -0.84, "optB88-vdW": -0.71, "rev-vdW-DF2": -0.52, "ωB97M-V": -0.71}, "agreement": "The slab's 5 methods with dispersion agree on the sign, and span 0.32 eV, or 52% of r²SCAN+rVV10's value."}, "relaxed_poses_above_the_lowest_in_r²SCAN+rVV10_eV": "0.00, 0.00, 0.00, 0.00, 0.12, 0.18, 0.19. These are the relaxations' own energies, before any search for a lower magnetic state.", "held_by": "no bond or hydrogen bond, going by distances", "shortest_distances_Å": {"its Mo to the face's Cl": 3.11}, "states": {"the surface alone": {"bonded_neighbours_Å": {"Cl120": "Hf101 2.42"}, "bader_charges_e": {"Cl120": -0.67}, "gap_eV": {"r²SCAN+rVV10": 3.65, "HSE06-D3(BJ)": 4.64}, "band_edges_from_the_vacuum_eV": {"r²SCAN+rVV10": {"highest_filled": -7.85, "lowest_empty": -4.2}, "HSE06-D3(BJ)": {"highest_filled": -8.45, "lowest_empty": -3.81}}, "dipole_e_Å": -0.02}, "the free molecule": {"bonded_neighbours_Å": {"Mo121": "O122 1.65, Cl126 2.29, Cl123 2.29, Cl125 2.29, Cl124 2.29", "Cl125": "Mo121 2.29"}, "bader_charges_e": {"Mo121": 2.39, "Cl125": -0.44}, "homo_lumo_gap_eV": {"r²SCAN+rVV10": 1.66, "HSE06-D3(BJ)": 2.49}}, "the bound molecule": {"bonded_neighbours_Å": {"Cl120": "Hf101 2.47", "Mo121": "O122 1.65, Cl125 2.29, Cl123 2.29, Cl126 2.30, Cl124 2.31", "Cl125": "Mo121 2.29"}, "bader_charges_e": {"Cl120": -0.69, "Mo121": 2.41, "Cl125": -0.43, "sum over the atoms from the gas": -0.02}, "gap_eV": {"r²SCAN+rVV10": 1.73, "HSE06-D3(BJ)": 2.56}, "dipole_e_Å": -0.2}}, "vibrations": {"method": "r²SCAN+rVV10, harmonic, with imaginary wavenumbers written as negative", "moving_atoms": "Cl4MoO", "zero_point_energy_less_the_reactants_eV": 0.01, "wavenumbers_per_cm": [1053, 391, 388, 381, 302, 267, 263, 212, 171, 150, 149, 92, 68, 67, 42, 28, 20, 13]}, "positions_Å": "Hf101 5.17 10.72 14.95; Cl120 4.35 11.03 17.26; Mo121 4.86 10.22 20.22; O122 5.10 9.86 21.81; Cl123 2.60 9.91 20.00; Cl124 5.13 8.13 19.27; Cl125 4.48 12.48 20.34; Cl126 6.99 10.69 19.51"}, "reactions": [{"sort": "insertion of its Mo=O into the face's bond to Cl", "equation": "Cl* + MoOCl₄ → MoOCl₅*, bound by one of its O in the place of that Cl", "reacting_bonds": {"where_the_path's_search_began": "at a Cl atom bonded to one Hf", "bonds_to_form": ["Mo121–Cl119", "O122–Hf102"], "bonds_to_break": ["Cl119–Hf102"]}, "outcome": "One saddle was found on the path.", "values": [{"quantity": "barrier, from the bound molecule to the highest saddle", "eV": {"r²SCAN+rVV10": 0.9, "HSE06-D3(BJ)": 0.92, "optB88-vdW": 0.89, "rev-vdW-DF2": 0.89, "ωB97M-V": 1.05}, "agreement": "The slab's 5 methods with dispersion span 0.16 eV, or 18% of r²SCAN+rVV10's value."}, {"quantity": "energy of the highest saddle, from the reactants apart", "eV": {"r²SCAN+rVV10": 0.28, "HSE06-D3(BJ)": 0.08, "optB88-vdW": 0.18, "rev-vdW-DF2": 0.37, "ωB97M-V": 0.34}, "agreement": "The slab's 5 methods with dispersion agree on the sign, and span 0.29 eV, or 104% of r²SCAN+rVV10's value."}, {"quantity": "reaction energy with all the products on the surface, from the reactants apart", "eV": {"r²SCAN+rVV10": -0.03, "HSE06-D3(BJ)": -0.17, "optB88-vdW": -0.22, "rev-vdW-DF2": -0.01, "ωB97M-V": 0.27}, "agreement": "The slab's 5 methods with dispersion disagree on the sign, and span 0.49 eV."}], "states": [{"state": "the path's start", "is": "a minimum", "energy_eV": -0.38, "lengths_Å": {"Mo121–Cl119": 4.3, "O122–Hf102": 4.79, "Cl119–Hf102": 2.42}, "bonded_neighbours_Å": {"Hf102": "O99 1.98, O105 2.03, O92 2.07, O78 2.17, O85 2.31, Cl119 2.42, Cl110 2.72", "Cl119": "Hf102 2.42", "Mo121": "O122 1.65, Cl124 2.29, Cl123 2.29, Cl126 2.29, Cl125 2.29", "O122": "Mo121 1.65"}, "bader_charges_e": {"Hf102": 2.66, "Cl119": -0.67, "Mo121": 2.39, "O122": -0.66, "sum over the atoms from the gas": -0.01}, "gap_eV": {"r²SCAN+rVV10": 1.58, "HSE06-D3(BJ)": 2.4}, "dipole_e_Å": 0.02}, {"state": "the saddle", "is": "a saddle", "energy_eV": 0.28, "lengths_Å": {"Mo121–Cl119": 2.62, "O122–Hf102": 2.75, "Cl119–Hf102": 2.71}, "angles_deg": {"Hf102–Cl119–Mo121": 99, "Cl119–Hf102–O122": 58}, "imaginary_wavenumber_per_cm": 60, "bonded_neighbours_Å": {"Hf102": "O99 1.97, O105 2.02, O92 2.05, O78 2.14, O85 2.32, Cl119 2.71, Cl110 2.72", "Cl119": "Mo121 2.62, Hf102 2.71", "Mo121": "O122 1.71, Cl126 2.24, Cl124 2.30, Cl125 2.32, Cl123 2.34, Cl119 2.62", "O122": "Mo121 1.71"}, "bader_charges_e": {"Hf102": 2.69, "Cl119": -0.63, "Mo121": 2.4, "O122": -0.82, "sum over the atoms from the gas": -0.17}, "gap_eV": {"r²SCAN+rVV10": 1.45, "HSE06-D3(BJ)": 2.29}, "dipole_e_Å": -0.2}, {"state": "the path's end", "is": "a minimum", "energy_eV": -0.03, "lengths_Å": {"Mo121–Cl119": 2.32, "O122–Hf102": 2.14, "Cl119–Hf102": 4.65}, "bonded_neighbours_Å": {"Hf102": "O99 1.97, O105 2.04, O92 2.05, O122 2.14, O78 2.16, O85 2.32, Cl110 2.72", "Cl119": "Mo121 2.32", "Mo121": "O122 1.81, Cl124 2.30, Cl126 2.30, Cl119 2.32, Cl123 2.33, Cl125 2.34", "O122": "Mo121 1.81, Hf102 2.14"}, "bader_charges_e": {"Hf102": 2.71, "Cl119": -0.45, "Mo121": 2.44, "O122": -1.01, "sum over the atoms from the gas": -0.34}, "gap_eV": {"r²SCAN+rVV10": 1.49, "HSE06-D3(BJ)": 2.26}, "dipole_e_Å": -0.48}], "vibrations_at_its_top": {"method": "r²SCAN+rVV10, harmonic, with imaginary wavenumbers written as negative", "moving_atoms": "Cl5MoO", "zero_point_energy_less_the_reactants_eV": 0.02, "wavenumbers_per_cm": [895, 415, 380, 366, 354, 342, 303, 222, 209, 201, 192, 186, 149, 112, 106, 102, 86, 48, 40, 32, -41]}, "positions_Å": {"the saddle": "O78 -1.09 6.53 12.93; O85 -3.21 7.36 14.15; O92 0.87 7.42 14.53; O99 -1.47 8.96 14.97; Hf102 -1.09 7.03 15.02; O105 -2.14 5.31 15.15; Cl110 0.39 5.05 16.16; Cl119 -2.62 7.33 17.23; Mo121 -0.74 7.26 19.04; O122 0.03 7.33 17.51; Cl123 -2.64 7.27 20.40; Cl124 -0.78 9.55 19.29; Cl125 -0.99 4.95 19.03; Cl126 0.96 7.07 20.50", "the path's end": "O78 -1.11 6.49 12.91; O85 -3.22 7.36 14.16; O92 0.87 7.41 14.49; O99 -1.52 8.95 14.95; Hf102 -1.08 7.03 15.00; O105 -2.18 5.34 15.28; Cl110 0.42 5.12 16.21; Cl119 -3.60 7.72 18.86; Mo121 -1.33 7.25 18.92; O122 -1.24 7.33 17.12; Cl123 -1.63 6.92 21.21; Cl124 -0.87 9.47 19.34; Cl125 -1.68 4.94 18.76; Cl126 0.92 6.84 19.20"}}], "rates": {"about": "Rates are by transition-state theory, from each named method's energies on r²SCAN+rVV10's structures, with a value for each temperature. The spread is the range of the methods' logarithms. rev-vdW-DF2 and optB88-vdW are close kin, so their agreement shows little. Gases are ideal, with their translation, rigid rotation, symmetry number and spin. Calculated vibrations are r²SCAN+rVV10's harmonic ones, of the whole molecule and of the surface's light atoms that it engages. A small imaginary one counts as real, and any under 50 cm⁻¹ is raised to that. Every site is taken to cover 0.2 nm², to match the calculated one, to ignore its neighbours and to trap each molecule that strikes it while it's empty. Desorption follows from that by detailed balance. “At once” marks a constant over kT/h, about 10¹³ s⁻¹, where this theory fails and no spread is given. A reaction's rate is how fast an unreacted site is converted for good, if that were its only reaction. A product can fall back until its by-product leaves, or until a further step uses it up, which is assumed to take a second. Only the time that a site spends unreacted is counted, so a rate can exceed that step's. The rate includes the wait for a molecule, so it can't exceed the collisions, and methods that all reach that limit may still differ on the barrier. Tunnelling, other conformers and a weakly bound molecule's free gliding are left out, so the spread isn't the whole error. These are single steps on an ideal face, and not rates of growth.", "celsius": [150, 250, 350, 450], "gas_pressure_Pa": 10, "log10_collisions_with_a_site_per_second": [4.2, 4.2, 4.1, 4.1], "the_whole_molecule": {"vibrations": "calculated", "entropy_of_adsorption_J_per_mol_K_at_250_C_and_1_bar": -170, "desorption": {"log10_prefactor_per_second_at_250_C": 16.8, "arrhenius_activation_energy_eV_at_250_C": {"r²SCAN+rVV10": 0.5, "rev-vdW-DF2": 0.41, "optB88-vdW": 0.59, "HSE06-D3(BJ)": 0.73, "ωB97M-V": 0.6}, "log10_rate_constant_per_second": {"r²SCAN+rVV10": [10.8, 12.0, 12.7, "at once"], "rev-vdW-DF2": [12.0, 12.9, "at once", "at once"], "optB88-vdW": [9.7, 11.1, 12.0, 12.6], "HSE06-D3(BJ)": [8.1, 9.8, 10.9, 11.7], "ωB97M-V": [9.6, 11.0, 12.0, 12.6], "spread": [3.9, 3.1, null, null]}}, "log10_share_of_sites_taken_if_it_did_not_react": {"r²SCAN+rVV10": [-6.6, -7.8, -8.6, -9.2], "rev-vdW-DF2": [-7.8, -8.8, -9.4, -9.9], "optB88-vdW": [-5.5, -6.9, -7.9, -8.5], "HSE06-D3(BJ)": [-3.9, -5.6, -6.8, -7.6], "ωB97M-V": [-5.4, -6.9, -7.8, -8.5], "spread": [3.9, 3.2, 2.6, 2.3]}}, "reactions": [{"equation": "Cl* + MoOCl₄ → MoOCl₅*, bound by one of its O in the place of that Cl", "note": "By r²SCAN+rVV10 at 150 °C its product mostly falls back, so its rate rests on the assumed further step, and would be higher if that is quicker.", "vibrations": "calculated", "over_its_transition_state_from_the_bound_molecule": {"log10_prefactor_per_second_at_250_C": 11.4, "arrhenius_activation_energy_eV_at_250_C": {"r²SCAN+rVV10": 0.89, "rev-vdW-DF2": 0.88, "optB88-vdW": 0.89, "HSE06-D3(BJ)": 0.92, "ωB97M-V": 1.05}, "log10_rate_constant_per_second": {"r²SCAN+rVV10": [0.8, 2.8, 4.2, 5.2], "rev-vdW-DF2": [0.9, 2.9, 4.3, 5.3], "optB88-vdW": [0.9, 2.9, 4.3, 5.2], "HSE06-D3(BJ)": [0.5, 2.6, 4.0, 5.0], "ωB97M-V": [-1.0, 1.3, 3.0, 4.1], "spread": [1.9, 1.6, 1.3, 1.2]}}, "log10_reverse_rate_constant_per_second": {"r²SCAN+rVV10": [8.3, 9.0, 9.5, 9.9], "rev-vdW-DF2": [7.6, 8.5, 9.1, 9.5], "optB88-vdW": [7.2, 8.2, 8.8, 9.3], "HSE06-D3(BJ)": [9.1, 9.7, 10.1, 10.4], "ωB97M-V": [11.2, 11.4, 11.5, 11.6], "spread": [4.0, 3.2, 2.7, 2.3]}, "log10_rate_of_first_reaching_its_product_per_site_per_second": {"r²SCAN+rVV10": [-5.8, -5.0, -4.4, -4.0], "rev-vdW-DF2": [-6.8, -5.8, -5.1, -4.6], "optB88-vdW": [-4.7, -4.1, -3.6, -3.3], "HSE06-D3(BJ)": [-3.4, -3.0, -2.8, -2.6], "ωB97M-V": [-6.5, -5.5, -4.9, -4.4], "spread": [3.4, 2.8, 2.3, 2.0]}, "log10_rate_per_site_per_second": {"r²SCAN+rVV10": [-14.1, -14.1, -14.0, -13.9], "rev-vdW-DF2": [-14.4, -14.3, -14.2, -14.1], "optB88-vdW": [-11.9, -12.2, -12.4, -12.6], "HSE06-D3(BJ)": [-12.5, -12.7, -12.9, -12.9], "ωB97M-V": [-17.7, -16.9, -16.4, -15.9], "spread": [5.8, 4.7, 4.0, 3.3]}}]}, "run_times": ["placing of the adsorbate's starts, by geometry alone: 4 s on 4 vCPUs (AMD EPYC).", "relaxations with a learned potential, and not DFT, 2 runs (126 atoms): 2 to 30 s each on one shared H100.", "anneals by molecular dynamics, and relaxations with a learned potential, and not DFT, 2 runs (126 atoms): 43 to 72 s each on one shared H100.", "search for poses with the learned potential PET-MAD-S 1.6.0 and D3 (126 atoms): 1,348 s on 16 vCPUs (Intel Xeon).", "r²SCAN+rVV10 relaxation, with the learned potential PET-MAD choosing the steps, 10 runs (120 to 126 atoms): 69 to 474 s each on 16 vCPUs (AMD EPYC, Intel Xeon).", "r²SCAN+rVV10 single point, with a search for lower electronic states, 7 runs (120 to 126 atoms): 144 to 476 s each on 16 vCPUs (AMD EPYC, Intel Xeon).", "r²SCAN+rVV10 relaxation of a molecule in the DFT code, with the learned potential PET-MAD choosing the steps (6 atoms): 19 s on 8 vCPUs (AMD EPYC).", "r²SCAN+rVV10 single point of a molecule in the DFT code, with a search for lower electronic states (6 atoms): 23 s on 8 vCPUs (AMD EPYC).", "search for the step's paths with the learned potential PET-MAD and D3(BJ) (126 atoms): 2,228 s on 16 vCPUs (Intel Xeon).", "first guesses at the step's saddles with the learned potential PET-MAD and D3(BJ) (126 atoms): 316 s on 16 vCPUs (Intel Xeon).", "searches for saddles and their ends with a learned potential, and not DFT, 3 runs (126 atoms): 9 to 125 s each on one shared H100.", "turning groups about their bonds, with no energies: 4 s on 4 vCPUs (Intel Xeon).", "checks of the proposed structures with the learned potential PET-MAD and D3(BJ) (126 atoms): 266 s on 8 vCPUs (AMD EPYC).", "r²SCAN+rVV10 search for saddles and their ends in the DFT code, with the learned potential PET-MAD choosing the steps (126 atoms): 514 s on 32 vCPUs (AMD EPYC).", "rev-vdW-DF2 single point of a molecule in the DFT code, with a search for lower electronic states (6 atoms): 56 s on 8 vCPUs (Intel Xeon).", "optB88-vdW single point of a molecule in the DFT code, with a search for lower electronic states (6 atoms): 19 s on 8 vCPUs (AMD EPYC).", "HSE06-D3(BJ) single point of a molecule in the DFT code, with a search for lower electronic states (6 atoms): 29 s on 8 vCPUs (AMD EPYC).", "ωB97M-V single point of a molecule in the DFT code, with a search for lower electronic states (6 atoms): 63 s on 8 vCPUs (AMD EPYC).", "rev-vdW-DF2 single point, with a search for lower electronic states, 2 runs (120 to 126 atoms): 106 to 177 s each on 16 vCPUs (AMD EPYC, Intel Xeon).", "optB88-vdW single point, with a search for lower electronic states, 2 runs (120 to 126 atoms): 66 to 123 s each on 16 vCPUs (AMD EPYC, Intel Xeon).", "HSE06-D3(BJ) single point, with a search for lower electronic states, 2 runs (120 to 126 atoms): 613 to 699 s each on 16 vCPUs (AMD EPYC).", "ωB97M-V single point, with a search for lower electronic states, 2 runs (120 to 126 atoms): 3,136 to 3,159 s each on 16 vCPUs (AMD EPYC).", "rev-vdW-DF2 single points on 3 structures in the DFT code, with a search for lower electronic states (126 atoms): 298 s on 16 vCPUs (Intel Xeon).", "optB88-vdW single points on 3 structures in the DFT code, with a search for lower electronic states (126 atoms): 276 s on 16 vCPUs (Intel Xeon).", "HSE06-D3(BJ) single points on 3 structures in the DFT code, with a search for lower electronic states (126 atoms): 2,526 s on 16 vCPUs (AMD EPYC).", "ωB97M-V single points on 3 structures in the DFT code, with a search for lower electronic states (126 atoms): 7,776 s on 16 vCPUs (AMD EPYC).", "r²SCAN+rVV10 force constants by finite differences in the DFT code, 4 runs (120 to 126 atoms): 142 to 1,026 s each on 16 vCPUs (AMD EPYC).", "r²SCAN+rVV10 force constants by finite differences in the DFT code (6 atoms): 155 s on 8 vCPUs (AMD EPYC)."]}